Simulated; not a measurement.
{"formula": "K2ZrGe2O7", "space_group": "C2/c", "property": "point defect", "of": {"defect": "Sb on Ge's site"}, "method": {"name": "HSE06 supercell at one k-point, with the atoms held where r²SCAN left them after a search in PBEsol, and corrected for its size", "program": "VASP 6.6.1, with our DFT code for the band gap and the permittivities, and pydefect 0.10.1 for the correction"}, "notes": ["Charges from +1 to −1 were calculated, in a supercell of 72 atoms whose images lie 9.7 Å apart. There, at one mean-value k-point, away from Γ, VASP relaxed eleven defect structures with PBEsol, and then, with r²SCAN, the best at each charge that the defect held. A relaxation stops, often at its first step in the second functional, once it is predicted to gain under 4 meV more in the first or 8 meV in the second, and that gain is counted. One that runs out of steps may have up to 50 meV left. The size correction (after Kumagai and Oba) uses a static permittivity of 10.4 to 13.9 by axis.", "Only the nearest neighbours are listed, so longer bonds may be left out.", "The remaining notes are on the crystal's structure and ground state.", "The gap in r²SCAN is typically 20 to 30% too narrow, by our tests."], "caution": "Some of these results are doubtful; see the notes after them.", "structure": {"cell": {"a": 9.992, "b": 5.56, "c": 12.964, "beta": 105.21}, "sites": [["K", "8f", 0.1502, 0.2088, 0.6795], ["Zr", "4c", 0.25, 0.25, 0], ["Ge", "8f", 0.0363, 0.2811, 0.3781], ["O", "4e", 0, 0.1391, 0.25], ["O", "8f", 0.1221, 0.4488, 0.8716], ["O", "8f", 0.1268, 0.3404, 0.1022], ["O", "8f", 0.1319, 0.0599, 0.4587]], "relaxed_in": "r²SCAN", "starting_structure": "a measured one from the Crystallography Open Database"}, "values": {"host_band_gap_eV": 5.94, "stable_charges": [1, -1], "further_charges_may_be_stable": true, "transition_levels": [{"charges": "+1/-1", "above_valence_band_eV": 3.79, "below_conduction_band_eV": 2.15}]}, "ground_state": {"method": "r²SCAN", "program": "our DFT code", "energy_above_hull_meV_per_atom": 0, "magnetic_order": "none"}, "notes_on_the_results": {"notes": ["VASP then ran HSE06 on three of the defect's structures and on the perfect cell, with the atoms held. Those are the states that were stable in r²SCAN or might become so, and the hybrid hasn't tested any other charge. The valence-band top is the perfect cell's highest level, moved by r²SCAN's step from its k-point to the true top, and the gap of 5.9 eV is HSE06's by our DFT code.", "As the Fermi level rises through the gap, the defect's charge goes from +1 to −1. (+1/−1) lies 3.79 eV above the valence-band top and 2.15 eV below the conduction-band bottom. It takes more than one electron at once, but there the charge 0 lies 0.09 eV higher, so near that a negative U isn't shown.", "Counting from the valence-band top, the study from r²SCAN's energies, in the same gap, has (+1/−1) at 3.70 eV.", "At a charge of +1, it has 5 O at 1.86 to 2.23 Å, where Ge had 4 O at 1.73 to 1.79 Å, and lies 0.4 Å off the site, and one O atom has moved 0.9 Å towards the defect's site. At a charge of −1, it has 4 O at 2.02 to 2.08 Å, where Ge had 4 O at 1.73 to 1.79 Å, and lies 0.5 Å off the site.", "HSE06 often makes so wide a gap too narrow, by a few tenths of an eV or, in the widest, by over 2 eV, so levels may lie further from one edge or both than is given, and one just inside the true gap may be missed."], "on_the_method": {"known_error": "Twenty donors' levels were 0.13 eV from measured ones on average, but the eight deeper than 0.1 eV were 0.3 off and the worst 1.2."}}, "run_times": {"this_property": ["Our DFT code, r²SCAN single point (24 atoms, 32 k-points): 12 s on 4 vCPUs (AMD EPYC).", "Our DFT code, HSE06 single point with band energies (24 atoms, 15 k-points, bands at 2 k-points): 73 s on 16 vCPUs (Intel Xeon).", "Our DFT code, r²SCAN single point with band energies (24 atoms, 54 k-points, bands at 4 k-points): 30 s on 4 vCPUs (Intel Xeon).", "Our DFT code, r²SCAN DFPT Γ-point phonons, permittivity and Born charges with their ground state (24 atoms, 32 k-points, further k-points of its own for the field's response): 41 s on 16 vCPUs (AMD EPYC).", "pydefect, finite-size charge corrections, 12 runs: 2 to 3 s each on 4 vCPUs, summing to 26 s.", "Its runs, timed or not, include those on the perfect crystal, and the semilocal search for the defect's structures."]}}